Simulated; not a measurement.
{"formula": "TlPm(SO4)2", "space_group": "C2/m", "property": "effective masses", "method": {"name": "r²SCAN without spin–orbit coupling or phonons, as the bare bands' conductivity masses, averaged over each edge's carriers at 300 K", "program": "Our DFT code and BoltzTraP2 26.3.1"}, "notes": ["A carrier's mass is the harmonic mean over directions.", "The distance to the next band is the least at one k-point, among the states within 0.1 eV of the edge.", "Spin–orbit coupling on its heavy atoms can change the masses markedly.", "Real 4f levels, which are left out, can lie within the gap, and then take the place of a band edge.", "Coordinates of k are in the reciprocal axes of the conventional cell.", "The remaining notes are on the crystal's structure and ground state.", "Pm is calculated as trivalent, with its 4f electrons held in the core, so their moment and levels are left out. Its PAW file is pslibrary's, regenerated with an added f projector that was set by agreement with VASP.", "The gap in r²SCAN is usually too narrow, but the 4f levels that are left out, above all Pr's and Tb's, can really lie inside a wide gap, and make the real one narrower still.", "With spin–orbit coupling a gap in r²SCAN is usually too narrow, so it needn't be nearer the real one than the gap without.", "The ground state's values with spin–orbit coupling are our DFT code's without it, plus the changes that VASP finds in r²SCAN, since our DFT code can't add it with our PAW files that hold 4f electrons in the core."], "caution": "Some of these results are doubtful; see the notes after them.", "structure": {"cell": {"a": 8.91, "b": 5.58, "c": 8.491, "beta": 92.78}, "sites": [["Tl", "2a", 0, 0, 0], ["Pm", "2c", 0, 0, 0.5], ["S", "4i", 0.3681, 0, 0.7229], ["O", "4i", 0.2462, 0, 0.5967], ["O", "4i", 0.3113, 0, 0.8797], ["O", "8j", 0.0372, 0.2839, 0.3021]], "relaxed_in": "r²SCAN", "starting_structure": "a calculated one, made by putting other elements into a structure from the Materials Project or the Crystallography Open Database and relaxing it with the learned potential PET-OMat"}, "values": {"electron_mass_mₑ": 0.89, "electron_masses_by_direction_mₑ": {"along b": 0.59, "at 14° from the normal to the ab plane": 0.94, "at 14° from a": 1.7}, "electron_density_of_states_mass_mₑ": 0.9, "effective_density_of_conduction_states_at_300_K_per_cm3": 2.1e+19, "conduction_bottom_at": "zone-boundary point k = (0, 0, 0.5)", "distance_to_the_next_conduction_band_eV": 0.1, "hole_mass_mₑ": 3.5, "hole_masses_by_direction_mₑ": {"at 18° from [10−1]": 2.1, "along b": 5.2, "at 15° from [101]": 5.3}, "hole_density_of_states_mass_mₑ": 5.5, "effective_density_of_valence_states_at_300_K_per_cm3": 3.3e+20, "valence_top_at": "zone-boundary point k = (0.5, 0.5, −0.5)", "distance_to_the_next_valence_band_eV": 0.03}, "ground_state": {"method": "r²SCAN", "program": "our DFT code", "energy_above_hull_meV_per_atom": 24, "magnetic_order_without_4f_moments": "none"}, "notes_on_the_results": {"notes": ["The remaining notes are on the crystal's structure and ground state.", "The ground state's band edges weren't searched for again with spin–orbit coupling, so its gap with that may be too wide."], "on_the_method": {"known_error": "We have no test on bands as narrow as its holes', whose masses depend strongly on the functional, and whose real carriers often hop as small polarons."}}, "run_times": {"this_property": ["Our DFT code, r²SCAN single point with band energies, 5 runs (12 atoms, 48 k-points): from 5 s (bands at 293 k-points) to 15 s (bands at 320 k-points) on 16 vCPUs, summing to 39 s.", "BoltzTraP2, band interpolation and Boltzmann transport (12 atoms, 8 bands, 591 irreducible k-points): 6 s on 4 vCPUs (AMD EPYC).", "Together these used 11 vCPU-minutes."]}}